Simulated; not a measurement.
{"series": "SiCl* → Cl* + Si* on CsCl-type RuSi(110)", "what_changes": "the layer that covers the face", "about": "These values are gathered from the members' own records, and the series may have further members that aren't given here. A pair of members is compared in the methods that have both. The methods disagree on it if two put it in opposite orders, each by more than any stated margin, and it's otherwise too close to tell if one is within that margin. Signs are counted likewise. A percentage is null where the mean size is within the margin. Agreement between methods doesn't show that they're right.", "quantities": [{"quantity": "the top above the reactants, in eV", "methods_and_checks": ["Plane-wave PAW DFT. rev-vdW-DF2 made the structures and vibrations, from starts that learned potentials proposed, and r²SCAN+rVV10, optB88-vdW and RPBE are single points on those structures. optB88-vdW is close kin to rev-vdW-DF2, so their agreement shows little. RPBE has no dispersion, so it binds large fragments too weakly, to the slab and to each other. A star marks what is adsorbed. Energies are electronic, with no zero-point energy unless they say so. PET-MAD ran with D3 dispersion. A covered cell keeps its whole layer, and no barrier to getting through that is counted. Against 15 barriers of small molecules on Ru, Rh, Ir and NiAl, derived from measurements (three are those of functionals that match molecular beams, one of them RPBE), the mean absolute error was 0.41 eV (46% of the mean size) in rev-vdW-DF2, 0.50 (55%) in r²SCAN+rVV10, 0.35 (39%) in optB88-vdW and 0.16 (18%) in RPBE. On average rev-vdW-DF2 put the 7 from the gas 0.56 eV (77%) too low, the 5 splittings on the surface 0.29 eV (31%) too low and the 3 recombinations 0.28 eV (22%) too high. In rev-vdW-DF2, 29 differences between them of over 0.2 eV (0.87 on average) were 58% off, and 86% had the right sign. So rev-vdW-DF2 missed our pass mark (0.2 eV and 25%, with differences under 50% off and 85% right in sign). RPBE met it. Trends between faces are barely tested. No measured case had a halogen, a precursor or a large ligand, or was on Mo or a silicide. That check is of clean faces. Among spectators only two values were checked, water's binding among O on Ru and CO's barrier to burning among O on Rh (with 0.44 of a layer, against the measured 0.5), and the mean absolute error was 0.18 eV (20% of the mean size) in rev-vdW-DF2, 0.33 (37%) in r²SCAN+rVV10, 0.18 (21%) in optB88-vdW and 0.27 (30%) in RPBE. These are too few for a pass."], "members": [{"member": "none", "rev-vdW-DF2": 0.82, "r²SCAN+rVV10": 0.99, "optB88-vdW": 0.79, "RPBE": 1.05}, {"member": "P*, 6 in the cell, or 6.2 a nm²", "note": "Its own record lists doubts.", "rev-vdW-DF2": 0.71, "r²SCAN+rVV10": 1.09, "optB88-vdW": 0.58, "RPBE": 0.82}, {"member": "Si*, 14 in the cell, or 14.4 a nm²", "note": "Its own record lists doubts.", "rev-vdW-DF2": 1.07, "r²SCAN+rVV10": 1.32, "optB88-vdW": 1.23, "RPBE": 1.06}], "agreement": {"margin": 0.05, "all methods but RPBE": {"on_each_member's_sign": {"agree": 3, "disagree": 0}, "on_each_pair's_order": {"agree": 2, "disagree": 1}}, "all methods": {"on_each_member's_sign": {"agree": 3, "disagree": 0}, "on_each_pair's_order": {"agree": 1, "disagree": 1, "too_close_to_tell": 1}}, "r²SCAN+rVV10 against rev-vdW-DF2": {"on_each_member's_sign": {"agree": 3, "disagree": 0}, "on_each_pair's_order": {"agree": 2, "disagree": 1}, "mean_difference": 0.267, "mean_absolute_difference_as_percent_of_the_mean_size": 30.8, "mean_absolute_difference_in_changes_between_members_as_percent_of_their_mean_size": 58.3}, "optB88-vdW against rev-vdW-DF2": {"on_each_member's_sign": {"agree": 3, "disagree": 0}, "on_each_pair's_order": {"agree": 3, "disagree": 0}, "mean_difference": 0.0, "mean_absolute_difference_as_percent_of_the_mean_size": 12.3, "mean_absolute_difference_in_changes_between_members_as_percent_of_their_mean_size": 80.6}, "RPBE against rev-vdW-DF2": {"on_each_member's_sign": {"agree": 3, "disagree": 0}, "on_each_pair's_order": {"agree": 2, "disagree": 0, "too_close_to_tell": 1}, "mean_difference": 0.11, "mean_absolute_difference_as_percent_of_the_mean_size": 13.5, "mean_absolute_difference_in_changes_between_members_as_percent_of_their_mean_size": 66.7}}}]}